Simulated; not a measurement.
{"formula": "SrPt2Zn2", "space_group": "I4/mmm", "property": "relaxed structure and formation energy", "method": {"name": "r²SCAN", "program": "our DFT code", "known_error": "On alloys and other crystals with few anions or none in our tests, it missed measured formation enthalpies by 0.05 eV per atom and volumes by 1.5% on average. Its competing phases and elements may have used any of our builds. Put on one zero, their energies agreed within 0.13 meV per atom in nine of ten, but about one magnetic run in fifty ended in another state."}, "notes": ["A learned potential took the relaxation's first steps, and DFT finished it. No distortion of lower symmetry was looked for, except any that an order of spins or orbitals brings, so the crystal may be unstable against one.", "The values with spin–orbit coupling rest on a further run, with no atom moved. All the others leave it out. In our tests on six compounds, our DFT code and VASP differed by 0.01 eV per atom on average in the coupling's effect on the formation energy.", "The hull is built from a list of measured and predicted phases of these elements, in the same method. Most of those were relaxed by a learned potential and then loosely by DFT, which in a few left the potential's cell as it was.", "In our tests the cohesive energies of 22 transition metals missed by 0.4 eV per atom on average, and a compound carries its elements' errors in proportion.", "The states at the Fermi level are averaged over about 0.1 eV.", "The formation energy is relative to fcc Sr (ferromagnetic in r²SCAN, unlike the real metal; the moments lower that metal by about 8 meV per Sr atom), fcc Pt and hcp Zn.", "Our list of phases has no other structure of this formula, so none was compared."], "values": {"formation_energy_eV_per_atom": -0.749, "energy_above_hull_meV_per_atom": 14, "cohesive_energy_eV_per_atom": 3.97, "band_gap_eV": 0.0, "states_at_fermi_level_per_eV_per_atom": 0.32, "unenhanced_sommerfeld_coefficient_mJ_per_K2_per_mol_of_atoms": 0.76, "density_g_per_cm3": 10.25, "volume_Å3_per_atom": 19.73, "magnetic_order": "none", "formation_energy_with_spin_orbit_eV_per_atom": -0.713, "band_gap_with_spin_orbit_eV": 0.0, "states_at_fermi_level_with_spin_orbit_per_eV_per_atom": 0.33, "dimensions_of_bonding": 3, "is_polar": false, "nearest_neighbours_Å": {"Pt–Zn": 2.56, "Sr–Pt": 3.27}, "neighbours": {"Sr": "8 Pt at 3.27 Å and 8 Zn at 3.47 Å", "Pt": "4 Zn at 2.56 Å, 1 Pt at 2.64 Å and 4 Sr at 3.27 Å", "Zn": "4 Pt at 2.56 Å, 4 Zn at 2.99 Å and 4 Sr at 3.47 Å [distorted cuboctahedron]"}, "lowest_mixture_of_other_formulas": [{"formula": "SrPt3Zn2", "space_group": "P6/mmm", "share_of_atoms": 0.4, "formation_energy_eV_per_atom": -0.828, "structure_is_from": "Alexandria"}, {"formula": "SrPt2Zn3", "space_group": "P6/mmm", "share_of_atoms": 0.4, "formation_energy_eV_per_atom": -0.689, "structure_is_by_analogy": true}, {"formula": "SrPtZn", "space_group": "P6_3/mmc", "share_of_atoms": 0.2, "formation_energy_eV_per_atom": -0.778, "structure_is_from": "Alexandria"}], "energy_above_that_mixture_meV_per_atom": 14}, "structure": {"cell": {"a": 4.229, "c": 11.03}, "sites": [["Sr", "2a", 0, 0, 0], ["Pt", "4e", 0, 0, 0.3805], ["Zn", "4d", 0, 0.5, 0.25]], "relaxed_in": "r²SCAN", "before_relaxation": {"source": "a calculated one from the Open Quantum Materials Database", "space_group": "I4/mmm", "cell": {"a": 4.244, "c": 11.225}, "sites": [["Sr", "2a", 0, 0, 0], ["Pt", "4e", 0, 0, 0.3822], ["Zn", "4d", 0, 0.5, 0.25]]}}, "notes_on_the_results": {"notes": ["The relaxed crystal is itself among the listed phases, one from OQMD.", "No lower state came from starting with parallel spins."]}, "run_times": {"relaxation_and_ground_state": ["The learned potential PET-MAD, first guess at the structure, which DFT may not use (5 atoms): 13 s on 4 vCPUs (AMD EPYC).", "Our DFT code, r²SCAN single point, 5 runs (5 atoms): from 7 s (400 k-points, light settings) to 11 s (400 k-points, spin-polarised, light settings) on 4 vCPUs (AMD EPYC), summing to 44 s.", "Our DFT code, r²SCAN relaxation (5 atoms, 400 k-points, 5 steps): 13 s on 4 vCPUs (AMD EPYC).", "Our DFT code, r²SCAN single point with band energies (5 atoms, 512 k-points, bands at 187 k-points): 17 s on 4 vCPUs (AMD EPYC).", "Our DFT code, r²SCAN single point with density of states (5 atoms, 243 k-points, 1,944-point k-mesh for the density of states): 10 s on 4 vCPUs (AMD EPYC).", "Our DFT code, r²SCAN+SOC single point with density of states (5 atoms, 243 k-points, 1,944-point k-mesh for the density of states): 14 s on 16 vCPUs (AMD EPYC).", "Together these used 10 vCPU-minutes."]}}